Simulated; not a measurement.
{"formula": "CaSiN2", "space_group": "Pbca", "property": "the band gap in LAK, TASK, mTASK or HLE17, semilocal stand-ins for a hybrid", "method": {"name": "a meta-GGA made for gaps, starting from the crystal as relaxed in r²SCAN", "program": "VASP 6.6.1", "settings": {"functional": "LAK"}, "run_in": "LAK", "in_general": "Each meta-GGA is self-consistent on the ground state's structure and magnetic order, without spin–orbit coupling. Against measured gaps, our mean signed errors for s–p semiconductors and for insulators over 4.5 eV were: TASK +0.1 and −0.5 eV, mTASK +0.4 and +0.5, LAK −0.2 and −2.4, HLE17 −0.3 and −1.7, and r²SCAN −0.6 and −2.5. All were low for oxides with empty d shells, and TASK averaged −0.7 in oxides and fluorides. VASP gives the levels, and our own scripts find the band edges. Any check in GPAW calls Libxc through a wrapper of our own for LAK and HLE17, and makes some of its PAW files afresh."}, "values": {"band_gap_in_LAK_in_eV": 4.2, "excess_of_the_least_direct_gap_over_the_band_gap_in_LAK_in_eV": 0}, "structure": {"cell": {"a": 5.121, "b": 10.196, "c": 14.788}, "sites": [["Ca", "8c", 0.1521, 0.2257, 0.1875], ["Ca", "8c", 0.241, 0.509, 0.5651], ["Si", "8c", 0.1837, 0.23, 0.4373], ["Si", "8c", 0.2272, 0.5163, 0.812], ["N", "8c", 0.0949, 0.5232, 0.2156], ["N", "8c", 0.1486, 0.7231, 0.0354], ["N", "8c", 0.1953, 0.5732, 0.4091], ["N", "8c", 0.2234, 0.1799, 0.8382]], "relaxed_in": "r²SCAN", "starting_structure": "a measured one from the Crystallography Open Database"}, "notes_on_the_results": {"notes": ["Band gap in LAK, by VASP, on the structure that r²SCAN gave: 4.20 eV, direct, at Γ.", "Band gap in r²SCAN itself, by our DFT code in the ground state: 4.01 eV, direct, at Γ."]}, "run_times": {"this_calculation": ["VASP, LAK ground state and band-edge search (64 atoms, 16 k-points): 77 min on 16 vCPUs (Intel Xeon)."]}}